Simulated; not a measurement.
{"formula": "Nb6VSn", "space_group": "Pm-3", "property": "orbital make-up of the electronic states", "method": {"name": "r²SCAN, with Löwdin's projections of the states", "program": "our DFT code", "known_error": "In our tests on 61 crystals, our DFT code and VASP agreed within 0.05 eV on a centre and 1 point on a share nine times in ten, but another choice of orbitals often changes a share by 10 to 60% of itself, and typically moves a centre by 0.1 eV, or by 0.3 for an early metal's d and 0.7 for a metal's p."}, "notes": ["Our DFT code projects the states on free atoms' orbitals, made orthogonal by Löwdin's method, and our own script averages over energy, so counts and shares are approximate.", "A shell's centre is the mean energy of the middle 80% of its filled states, over all its element's atoms, and its marks are the means around their 10% and 90% points. Its count includes its share of the bonds, so a formally empty shell has one too.", "Energies are from the Fermi level, and states are counted down to −17 eV. A shell may have gaps between its marks, so its centre is a mean and needn't be a level. Weight in a distant band can pull a mark far out, and the centre too.", "Densities of states are of both spins, and are converged to about 5%, except beside narrow peaks and in dips. Those at the Fermi level are averaged over about 0.1 eV, so beside a steep edge they take in its tail.", "The rest of the states lies in shells that aren't named, such as most elements' outer s, or in no orbital, as between the atoms. Most metals' empty p shells aren't projected on, so their neighbours' counts and shares take in part of that weight.", "These states are calculated without spin–orbit coupling, which would split Sn 5p.", "The remaining notes are on the crystal's structure and ground state.", "r²SCAN can give a metal moments that are too large, or that the real one lacks, and can choose the wrong order."], "structure": {"cell": {"a": 5.237}, "sites": [["Nb", "6f", 0.2401, 0, 0.5], ["V", "1a", 0, 0, 0], ["Sn", "1b", 0.5, 0.5, 0.5]], "relaxed_in": "r²SCAN", "starting_structure": "a calculated one from the Alexandria database"}, "values": {"filled_shells": {"Nb 4d": {"electrons_per_atom": 4.3, "centre_eV": -1.82, "lower_mark_eV": -3.7, "upper_mark_eV": -0.5}, "V 3d": {"electrons_per_atom": 3.7, "centre_eV": -1.31, "lower_mark_eV": -2.7, "upper_mark_eV": -0.3}, "Sn 5s": {"electrons_per_atom": 1.2, "centre_eV": -8.54, "lower_mark_eV": -9.0, "upper_mark_eV": -5.4}, "Sn 5p": {"electrons_per_atom": 2.9, "centre_eV": -3.32, "lower_mark_eV": -4.8, "upper_mark_eV": -1.2}}, "states_at_the_fermi_level_per_eV_per_atom": 0.67, "mean_states_per_eV_per_atom_in_ranges_from_the_fermi_level": {"−1.5 to 0 eV": 1.2, "−0.3 to 0 eV": 0.85, "0 to 0.3 eV": 0.7, "0 to 1.5 eV": 0.78}, "shares_at_the_fermi_level_percent": {"Nb 4d": 76, "V 3d": 12, "Sn 5p": 1, "the rest": 10}, "states_at_the_fermi_level_per_eV_per_atom_of_its_element": {"Nb 4d": 0.68, "V 3d": 0.62, "Sn 5s": 0.013, "Sn 5p": 0.069}}, "ground_state": {"method": "r²SCAN", "program": "our DFT code", "energy_above_hull_meV_per_atom": 6, "magnetic_order": "ferromagnetic"}, "notes_on_the_results": {"notes": ["Within 1.5 eV of the Fermi level the density of states, per eV and atom and averaged over about 0.1 eV, is highest (1.58) at −0.55 eV. It stays above half of that from −2.43 to −0.12 eV, which reaches beyond those 1.5 eV. Within 1.5 eV of the Fermi level it is lowest (0.48) at +0.40 eV."]}, "run_times": {"this_property": ["Our DFT code, r²SCAN single point with density of states (8 atoms, 7×7×7 k-mesh, 13×13×13 k-mesh for the density of states, spin-polarised): 26 s on 16 vCPUs (AMD EPYC)."]}}